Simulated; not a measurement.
{"formula": "PdPt9Al2", "space_group": "P4/mmm", "property": "optical response and colour of a metal", "method": {"name": "r²SCAN", "program": "dft", "known_error": "In our tests on 21 metals, its reflectance near 633 nm missed the measured one by 4 percentage points in the median, but by 19 to 28 in copper, TiN and AuAl₂, and in an earlier test by 38 in VN."}, "notes": ["The spectrum is that of independent particles, without local fields or spin–orbit coupling. The free electrons' damping isn't calculated, but taken as 0.1 eV. The transitions between bands are smeared by 0.1 eV, and their lifetimes, which would smooth peaks and dips, are left out.", "A reflectance is a flat surface's at normal incidence, and the colour is that of its mirror reflection in daylight. They and ε are means over polarisations. The film is free-standing and has that mean ε, and the sunlight is AM1.5G. The sphere is far smaller than the wavelength, and a value for a range is a mean over photon energy.", "The lowest plasmon is taken as the first energy at which ε₁ rises through zero with an ε₂ under 2, or under 5 if that zero is sharp. The strongest peak of energy loss can lie far higher. Over 8 eV ε₁ often grazes zero, so the plasmon can be many eV wide, and another zero could have counted. Its energy hasn't been tested against measurement."], "structure": {"cell": {"a": 3.912, "c": 11.666}, "sites": [["Pd", "1a", 0, 0, 0], ["Pt", "1c", 0.5, 0.5, 0], ["Pt", "2e", 0, 0.5, 0.5], ["Pt", "2h", 0.5, 0.5, 0.3363], ["Pt", "4i", 0, 0.5, 0.1724], ["Al", "2g", 0, 0, 0.331]], "relaxed_in": "r²SCAN", "starting_structure": "a calculated one from the Alexandria database"}, "values": {"unscreened_plasma_energy_of_free_electrons_eV": 4.31, "least_unscreened_plasma_energy_over_polarisations_eV": 3.67, "polarisation_of_plasmon_and_onset": "across c", "lowest_plasmon_eV": 21.62, "interband_onset_eV": null, "reflectance_percent": {"450 nm": 62, "550 nm": 65, "633 nm": 65, "650 nm": 65}, "permittivity_at_633_nm": {"ε1": -8.7, "ε2": 26}, "interband_ε2": {"0.5 eV": 120, "0.75 eV": 79, "1 eV": 47, "1.25 eV": 39, "1.5 eV": 33, "2 eV": 26, "3 eV": 12, "5 eV": 5.4}, "plasmonic_quality_−ε1/ε2_at_633_nm": 0.34, "colour_CIELAB": {"L*": 84, "a*": -1, "b*": 3, "C*": 3}, "sunlight_absorbed_by_an_opaque_piece_percent": 31, "daylight_through_a_10_nm_film_percent": 18, "width_of_hyperbolic_range_eV": 0.0, "absorption_of_a_small_sphere_in_water_um2_per_um3": {"400 to 700 nm": 14, "700 to 1350 nm": 3.6}, "mean_interband_ε2_from_800_to_2500_nm": 58}, "ground_state": {"method": "r²SCAN", "program": "dft", "energy_above_hull_meV_per_atom": 15, "magnetic_order": "none"}, "notes_on_the_results": {"notes": ["The free electrons' plasma energy is 4.31 eV (4.6 across c and 3.7 along c). The plasmon is given for light polarised across c, where the crystal conducts best. That polarisation's ε₁ first rises through zero at 5.55 eV, but with an ε₂ of 5.0 that is too damped to count as a plasmon. With such a loss a zero counts only if its width is under a fifth of its energy, and this one's width is 3.02 eV. The lowest zero that is sharp, or has little loss, is the plasmon at 21.62 eV.", "For light polarised across c, the ε₂ of the transitions between bands is already over 1 at 0.3 eV, the lowest energy that is looked at, so no onset is given. A clear window, in which it stays under 1 just above the plasmon, is looked for only where the plasmon lies under 5 eV.", "At 633 nm, depending on the polarisation, it reflects 64% across c and 66% along c, a contrast of 2 points.", "Between 0.5 and 5 eV, a small sphere of it in water absorbs with its most prominent peak at 4.92 eV, where its cross-section for each volume is 86 μm² per μm³ and ε is −2.2 + 5.3i for the polarisation that absorbs most. The sphere's plasmon needs ε₁ near −3.5 and a small ε₂.", "From 5.55 eV to 5.76 eV, ε₁ is negative for one polarisation and positive for another. But to count as hyperbolic it has to be larger in size than ε₂ in both, and no such range is 0.05 eV wide. Within that stretch it comes nearest at 5.68 eV, where ε is 0.12 + 5.2i across c and −0.06 + 5.0i along c."]}, "run_times": {"this_property": ["r²SCAN single point with independent-particle optics (12 atoms, 324 k-points, 162-point k-mesh for the optics, 201 bands, k·p interpolation between the k-points): 2.6 min on 4 vCPUs (AMD EPYC)."]}}